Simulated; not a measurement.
{"step": "CH3C(O)O* → CH2C(O)O* + H*", "face": "Rh(100)", "about": "Part of a network of reactions for the thermal atomic layer deposition of Rh on itself. The slab was cut from the crystal at rev-vdW-DF2's lattice (a = 3.811 Å), and is 7.6 Å thick, with its lowest 60% of atoms held. In rev-vdW-DF2 its surface energy is 14% above that of the lowest face that was tried, (111). In rev-vdW-DF2's tests of this slab with Cl, CO and an adatom, a finer k-mesh than the energies' moved an energy of adsorption by up to 0.01 eV (0.6%), a wider cell (where the site was the same) by 0.007 eV (0.4%), and more held layers by 0.02 eV (1.1%), where the percentages are of those energies' mean size.", "method": "Plane-wave PAW DFT in our DFT code. rev-vdW-DF2 made the structures and vibrations, from starts that learned potentials proposed, and r²SCAN+rVV10, optB88-vdW and RPBE are single points on those structures. optB88-vdW is close kin to rev-vdW-DF2, so their agreement shows little, and RPBE has no dispersion, so it binds large fragments too weakly. A star marks what is adsorbed. Each fragment is alone in its cell on a clean face, where a film that grows is crowded and rough. Energies are electronic, with no zero-point energy unless they say so. The slab is Rh80, with its lowest 48 atoms held, in a cell of 1.16 nm² by 25 Å, with a dipole correction. Its k-mesh is 2×2 shifted for structures and 3×3 for energies, which are extrapolated from a Gaussian smearing of 0.2 eV. Each energy had a search for lower electronic states. rev-vdW-DF2's also tested for a magnet, and the other methods have spin only where it found one. Wavenumbers are with the slab held still, so by the reduced mass the stretch of a bond to one of its atoms is too low, by up to about half where that atom is much the lighter. Reactants and products are each at their lowest found, and apart, from runs that aren't among those timed here. Atoms count as bonded within 1.22 times the sum of their covalent radii plus 0.1 Å, and hollows of different stacking aren't told apart.", "search": "The learned potential PET-MAD began 18 scans and 40 guesses with the bonds half made, and refined the lowest, which it also tried at 24 other places. Another learned potential climbed from 32 copies of the lowest tops. DFT tried 1 of the lowest paths, and a lower one may exist. Moves between sites and conformers are taken to be faster than the step. One calculator jumped between all these structures, which is the likely cause of any warning on its trajectory's energy.", "known_errors": ["Against 15 barriers of small molecules on Ru, Rh, Ir and NiAl, derived from measurements (three are those of functionals that match molecular beams, one of them RPBE), the mean absolute error was 0.41 eV (46% of the mean size) in rev-vdW-DF2, 0.50 (55%) in r²SCAN+rVV10, 0.35 (39%) in optB88-vdW and 0.16 (18%) in RPBE. On average rev-vdW-DF2 put the 7 from the gas 0.56 eV (77%) too low, the 5 splittings on the surface 0.29 eV (31%) too low and the 3 recombinations 0.28 eV (22%) too high. In rev-vdW-DF2, 29 differences between them of over 0.2 eV (0.87 on average) were 58% off, and 86% had the right sign. So rev-vdW-DF2 missed our pass mark (0.2 eV and 25%, with differences under 50% off and 85% right in sign). RPBE met it. Trends between faces are barely tested. No measured case had a halogen, a precursor or a large ligand, or was on Mo or a silicide.", "A random 162 steps were searched again on PET-MAD alone, about three times as hard and from another seed. In rev-vdW-DF2 its top was over 0.1 eV lower (about 14% of a typical barrier) in 24, and that much higher in 11. Only 10 of the lower ones were converged saddles that lead to the products, and those were at most 0.5 eV lower.", "As a test of the program alone, VASP made r²SCAN+rVV10 single points on the same structures for 1099 steps of smaller fragments without spin. Its barriers differed from our DFT code's by a mean 0.004 eV (0.6% of their mean size), and by at most 0.03."], "outcome": "The top is a saddle that was converged on DFT's forces, with a negative curvature along its mode. DFT relaxations from its two sides gave the structures before and after it. Those could stop at 0.05 eV/Å, so either may be a shelf and no true minimum.", "top_above_the_reactants_eV": {"rev-vdW-DF2": 0.59, "r²SCAN+rVV10": 0.46, "optB88-vdW": 0.71, "RPBE": 1.11, "range": "0.65 eV, 91% of their mean size (0.25 eV without RPBE)"}, "reaction_energy_eV": {"rev-vdW-DF2": -0.01, "r²SCAN+rVV10": -0.21, "optB88-vdW": 0.07, "RPBE": 0.53, "range": "0.74 eV, 361% of their mean size (0.28 eV without RPBE)", "signs": "differ"}, "rates": {"about": "By transition-state theory, at kT/h over the highest in free energy of the top and the two sides, with no tunnelling, diffusion or count of equivalent paths. Where two fragments meet, a constant is per site, and is to be multiplied by both coverages. The adsorbate's atoms vibrate harmonically on a rigid slab, with imaginary modes and those under 50 cm⁻¹ raised to that, which understates the entropy of what is loosely bound.", "°C": [200, 300, 400], "forward": {"rev-vdW-DF2_zero_point_change_to_the_top_eV": -0.16, "rev-vdW-DF2_prefactor_over_the_top_at_300_°C_per_s": "1.3e+11", "log10_rate_constant_per_s": {"rev-vdW-DF2": [6.5, 7.3, 7.9], "r²SCAN+rVV10": [7.9, 8.5, 8.9], "optB88-vdW": [5.3, 6.3, 7.0], "RPBE": [1.0, 2.8, 4.0], "range": [6.9, 5.7, 4.9], "range_without_RPBE": [2.6, 2.2, 1.9]}}, "backward": {"rev-vdW-DF2_zero_point_change_to_the_top_eV": -0.01, "rev-vdW-DF2_prefactor_over_the_top_at_300_°C_per_s": "7.6e+12", "log10_rate_constant_per_s": {"rev-vdW-DF2": [6.5, 7.6, 8.4], "r²SCAN+rVV10": [5.8, 7.1, 8.0], "optB88-vdW": [6.2, 7.4, 8.2], "RPBE": [6.8, 7.9, 8.6], "range": [1.0, 0.8, 0.6], "range_without_RPBE": [0.7, 0.5, 0.4]}}}, "in_rev-vdW-DF2": {"apart": {"CH3C(O)O*": "O to 1 Rh (×2)", "CH2C(O)O*": "C to 1 Rh; O to 1 Rh; O to 2 Rh", "H*": "H to 2 Rh"}, "along_the_path": {"before": {"eV_against_the_top_on_the_structures_mesh": -0.49, "parting_C1–H2_Å": 1.1, "bonded": "O to 1 Rh; O to 2 Rh"}, "top": {"eV_against_the_top_on_the_structures_mesh": 0.0, "parting_C1–H2_Å": 1.44, "bonded": "C to 1 Rh (×2); H to 1 Rh; O to 1 Rh; O to 2 Rh"}, "after": {"eV_against_the_top_on_the_structures_mesh": -0.51, "parting_C1–H2_Å": 2.8, "bonded": "C to 1 Rh; H to 3 Rh; O to 1 Rh; O to 2 Rh"}}, "at_the_top": {"bonds_to_the_slab_Å": {"C1–Rh(s)": [2.25], "H2–Rh(s)": [1.69], "C5–Rh(s)": [2.38], "O6–Rh(s)": [2.07], "O7–Rh(s)": [2.12, 2.18]}, "own_bonds_Å": {"C1–H3": 1.09, "C1–H4": 1.1, "C1–C5": 1.47, "C5–O6": 1.29, "C5–O7": 1.35}, "bader_charge_e": -0.7, "bader_charges_e": {"C1": -0.09, "H2": 0.01, "H3": 0.08, "H4": 0.08, "C5": 1.28, "O6": -1.05, "O7": -1.01}, "work_function_eV": {"clean": 5.37, "with_it": 5.12}, "d_band_centre_of_the_bonded_atoms_when_clean_eV": -1.69, "largest_move_of_a_slab_atom_Å": 0.16, "wavenumbers_cm-1": "792i 119 145 191 270 328 364 417 457 595 647 848 887 1056 1081 1174 1328 1394 1642 3002 3092", "structure_Å": "C1 0.00 0.00 2.37; H2 -0.36 1.05 1.45; H3 -0.92 -0.10 2.95; H4 0.74 0.67 2.82; C5 0.56 -1.29 1.93; O6 -0.10 -2.39 2.05; O7 1.87 -1.35 1.62; Rh(s) -0.42 -0.05 0.16; Rh(s) -0.45 -2.83 0.06; Rh(s) 2.34 -2.80 0.06; Rh(s) 2.36 0.00 0.05"}}, "run_times": ["a search for a fragment's poses with the learned potential PET-MAD (87 atoms): 673 s on 16 vCPUs (Intel Xeon).", "a search for a step's saddles with the learned potential PET-MAD (87 atoms): 741 s on 16 vCPUs (Intel Xeon).", "rev-vdW-DF2 search for a saddle and its ends in our DFT code, with the learned potential PET-MAD choosing the steps (87 atoms): 1,248 s on 16 vCPUs (Intel Xeon).", "rev-vdW-DF2 relaxation of a slab in our DFT code (80 atoms): 67 s on 16 vCPUs (Intel Xeon).", "rev-vdW-DF2 single point on a slab in our DFT code, with a search for lower electronic states, 3 runs (80 to 87 atoms): 36 to 1,113 s each on 16 vCPUs (AMD EPYC, Intel Xeon).", "r²SCAN+rVV10 single point on a slab in our DFT code, with a search for lower electronic states, 2 runs (80 to 87 atoms): 157 to 781 s each on 16 vCPUs (AMD EPYC, Intel Xeon).", "optB88-vdW single point on a slab in our DFT code, with a search for lower electronic states, 2 runs (80 to 87 atoms): 119 to 129 s each on 16 vCPUs (Intel Xeon).", "RPBE single point on a slab in our DFT code, with a search for lower electronic states, 2 runs (80 to 87 atoms): 46 to 153 s each on 16 vCPUs (AMD EPYC, Intel Xeon).", "searches for saddles and their ends with a learned potential, and not DFT (87 atoms): 14 s on one shared H100.", "rev-vdW-DF2 force constants of an adsorbate by finite differences in our DFT code, 2 runs (87 atoms): 428 to 2,387 s each on 16 vCPUs (AMD EPYC, Intel Xeon)."]}